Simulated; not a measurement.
{"formula": "Ag3Zn4Ga2", "space_group": "P3m1", "property": "optical response and colour of a metal", "method": {"name": "r²SCAN", "program": "dft", "known_error": "In our tests on 21 metals, its reflectance near 633 nm missed the measured one by 4 percentage points in the median, but by 19 to 28 in copper, TiN and AuAl₂, and in an earlier test by 38 in VN."}, "notes": ["The spectrum is that of independent particles, without local fields or spin–orbit coupling. The free electrons' damping isn't calculated, but taken as 0.1 eV. The transitions between bands are smeared by 0.1 eV, and their lifetimes, which would smooth peaks and dips, are left out.", "A reflectance is a flat surface's at normal incidence, and the colour is that of its mirror reflection in daylight. They and ε are means over polarisations. The film is free-standing and has that mean ε, and the sunlight is AM1.5G. The sphere is far smaller than the wavelength, and a value for a range is a mean over photon energy.", "r²SCAN puts the filled d bands of Ag too high, so any transitions from them begin too low, in a true metal by some tenths of an eV.", "The lowest plasmon is taken as the first energy at which ε₁ rises through zero with an ε₂ under 2, or under 5 if that zero is sharp. The strongest peak of energy loss can lie far higher. Over 8 eV ε₁ often grazes zero, so the plasmon can be many eV wide, and another zero could have counted. Its energy hasn't been tested against measurement."], "values": {"unscreened_plasma_energy_of_free_electrons_eV": 6.98, "least_unscreened_plasma_energy_over_polarisations_eV": 6.78, "polarisation_of_plasmon_and_onset": "none, as they are those of the mean ε", "lowest_plasmon_eV": 11.36, "interband_onset_eV": null, "reflectance_percent": {"450 nm": 80, "550 nm": 79, "633 nm": 79, "650 nm": 80}, "permittivity_at_633_nm": {"ε1": -26, "ε2": 23}, "interband_ε2": {"0.5 eV": 137, "0.75 eV": 107, "1 eV": 60, "1.25 eV": 39, "1.5 eV": 33, "2 eV": 22, "3 eV": 8.0, "5 eV": 2.5}, "plasmonic_quality_−ε1/ε2_at_633_nm": 1.1, "colour_CIELAB": {"L*": 91, "a*": 0, "b*": 0, "C*": 1}, "sunlight_absorbed_by_an_opaque_piece_percent": 18, "daylight_through_a_10_nm_film_percent": 15, "width_of_hyperbolic_range_eV": 0.0, "absorption_of_a_small_sphere_in_water_um2_per_um3": {"400 to 700 nm": 7.7, "700 to 1350 nm": 1.8}, "mean_interband_ε2_from_800_to_2500_nm": 70}, "structure": {"cell": {"a": 2.904, "c": 19.862}, "sites": [["Ag", "1a", 0, 0, 0], ["Ag", "1a", 0, 0, 0.3476], ["Ag", "1b", "1/3", "2/3", 0.6697], ["Zn", "1a", 0, 0, 0.5604], ["Zn", "1a", 0, 0, 0.7786], ["Zn", "1b", "1/3", "2/3", 0.2389], ["Zn", "1b", "1/3", "2/3", 0.4569], ["Ga", "1b", "1/3", "2/3", 0.1138], ["Ga", "1b", "1/3", "2/3", 0.8864]], "relaxed_in": "r²SCAN", "starting_structure": "a calculated one from the Alexandria database"}, "ground_state": {"method": "r²SCAN", "program": "dft", "energy_above_hull_meV_per_atom": 70, "magnetic_order": "none"}, "notes_on_the_results": {"notes": ["The free electrons' plasma energy is 6.98 eV (7.1 across c and 6.8 along c). With the transitions between bands, the lowest plasmon lies at 11.36 eV, where the mean ε₁ rises through zero and ε₂, with the free electrons' part, is 1.1.", "The mean ε₂ of the transitions between bands is already over 1 at 0.3 eV, the lowest energy that is looked at, so no onset is given. A clear window, in which it stays under 1 just above the plasmon, is looked for only where the plasmon lies under 5 eV.", "At 633 nm, depending on the polarisation, it reflects 82% across c and 75% along c, a contrast of 7 points.", "The absorption of a small sphere of it in water has no strong, clear peak between 0.5 and 5 eV, but rises to 177 μm² per μm³ by 5 eV. The sphere's plasmon needs ε₁ near −3.5 and a small ε₂."]}, "run_times": {"this_property": ["r²SCAN single point with independent-particle optics (9 atoms, 450 k-points, 111 bands, k·p interpolation between the k-points): 2.0 min on 4 vCPUs (AMD EPYC)."]}}